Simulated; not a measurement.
{"formula": "Ba2Rh4Sn3Bi", "space_group": "P-4m2", "property": "orbital make-up of the electronic states", "method": {"name": "r²SCAN, with Löwdin's projections of the states", "program": "our DFT code", "known_error": "In our tests on 61 crystals, our DFT code and VASP agreed within 0.05 eV on a centre and 1 point on a share nine times in ten, but another choice of orbitals often changes a share by 10 to 60% of itself, and typically moves a centre by 0.1 eV, or by 0.3 for an early metal's d and 0.7 for a metal's p."}, "notes": ["Our DFT code projects the states on free atoms' orbitals, made orthogonal by Löwdin's method, and our own script averages over energy, so counts and shares are approximate.", "A shell's centre is the mean energy of the middle 80% of its filled states, over all its element's atoms, and its marks are the means around their 10% and 90% points. Its count includes its share of the bonds, so a formally empty shell has one too.", "Energies are from the Fermi level, and states are counted down to −12 eV, or −17 for Ba 5p, Sn 5s, Sn 5p, Bi 6s and Bi 6p. A shell may have gaps between its marks, so its centre is a mean and needn't be a level. Weight in a distant band can pull a mark far out, and the centre too.", "Densities of states are of both spins, and are converged to about 5%, except beside narrow peaks and in dips. Those at the Fermi level are averaged over about 0.1 eV, so beside a steep edge they take in its tail.", "The rest of the states lies in shells that aren't named, such as most elements' outer s, or in no orbital, as between the atoms. Most metals' empty p shells aren't projected on, so their neighbours' counts and shares take in part of that weight.", "The empty d shell of Ba is projected on for the shares, and not for the counts.", "The d shell of Ba is wide enough to take in part of the neighbours' states, so its weight at the Fermi level can be too high.", "These states are calculated without spin–orbit coupling, which would split Ba 5p, Bi 6p and Sn 5p."], "caution": "The crystal's structure or ground state is in some doubt; see the notes after the results.", "structure": {"cell": {"a": 4.721, "c": 10.674}, "sites": [["Ba", "2g", 0, 0.5, 0.2427], ["Rh", "1a", 0, 0, 0], ["Rh", "1b", 0.5, 0.5, 0], ["Rh", "2g", 0, 0.5, 0.6295], ["Sn", "1c", 0.5, 0.5, 0.5], ["Sn", "2g", 0, 0.5, 0.882], ["Bi", "1d", 0, 0, 0.5]], "relaxed_in": "r²SCAN", "starting_structure": "a calculated one from the Alexandria database"}, "values": {"filled_shells": {"Ba 5p": {"electrons_per_atom": 6.0, "centre_eV": -13.38, "lower_mark_eV": -13.6, "upper_mark_eV": -12.4}, "Rh 4d": {"electrons_per_atom": 8.6, "centre_eV": -2.17, "lower_mark_eV": -3.7, "upper_mark_eV": -1.0}, "Sn 5s": {"electrons_per_atom": 1.5, "centre_eV": -7.64, "lower_mark_eV": -8.4, "upper_mark_eV": -3.7}, "Sn 5p": {"electrons_per_atom": 2.8, "centre_eV": -2.84, "lower_mark_eV": -5.4, "upper_mark_eV": -0.6}, "Bi 6s": {"electrons_per_atom": 1.7, "centre_eV": -11.24, "lower_mark_eV": -12.4, "upper_mark_eV": -6.1}, "Bi 6p": {"electrons_per_atom": 3.4, "centre_eV": -3.23, "lower_mark_eV": -6.2, "upper_mark_eV": -0.5}}, "states_at_the_fermi_level_per_eV_per_atom": 0.6, "mean_states_per_eV_per_atom_in_ranges_from_the_fermi_level": {"−1.5 to 0 eV": 0.69, "−0.3 to 0 eV": 0.57, "0 to 0.3 eV": 0.62, "0 to 1.5 eV": 0.55}, "shares_at_the_fermi_level_percent": {"Rh 4d": 45, "Sn 5p": 20, "Ba 5d": 15, "Bi 6p": 9, "Sn 5s": 3, "Bi 6s": 1, "the rest": 7}, "states_at_the_fermi_level_per_eV_per_atom_of_its_element": {"Ba 5d": 0.44, "Rh 4d": 0.68, "Sn 5s": 0.059, "Sn 5p": 0.41, "Bi 6s": 0.04, "Bi 6p": 0.56}}, "ground_state": {"method": "r²SCAN", "program": "our DFT code", "energy_above_hull_meV_per_atom": 76, "magnetic_order": "ferromagnetic", "kind_of_order_is_decided_in_this_method": false}, "notes_on_the_results": {"notes": ["Within 1.5 eV of the Fermi level the density of states, per eV and atom and averaged over about 0.1 eV, is highest (1.29) at the lower end of that range. Within 1.5 eV of the Fermi level it is lowest (0.41) at the upper end of that range.", "The remaining notes are on the crystal's structure and ground state.", "The magnetic order is undecided, since the lowest states are too close to rank with confidence. DFT often gives a metal weak moments that the real one lacks, so this one's may not be real."]}, "run_times": {"this_property": ["Our DFT code, r²SCAN single point with density of states, 2 runs (10 atoms, 256 k-points, 1,176-point k-mesh for the density of states, spin-polarised): 1.7 to 1.9 min each on 16 vCPUs (AMD EPYC).", "Of these, the runs added for the analysis of the shells (methods run: r²SCAN) used 27 vCPU-minutes.", "Of these, the runs added for the analysis of the Fermi level (methods run: r²SCAN) used 30 vCPU-minutes.", "A calculation may also rest on runs that weren't added for it."]}}